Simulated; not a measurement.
{"formula": "Fe3RhIr", "space_group": "Cmcm", "property": "electric field gradients and quadrupole couplings", "method": {"name": "r²SCAN", "program": "dft", "known_error": "These runs use the DFT code's usual PAW data, as the ground state did."}, "notes": ["The gradients are for atoms at rest. Vzz is the tensor's principal value of largest size. A coupling is the size of eQVzz/h, for the isotope's tabulated quadrupole moment Q (Stone, IAEA, INDC(NDS)-0833, 2021). A site's number counts its element's sites in the structure's order.", "Spin–orbit coupling is left out, which can move the gradients at and beside Ir. In our tests it moved some heavy elements' by next to nothing, and Bi's in Bi₂Se₃ by over half.", "The gradients are those of the magnetic state, whose order, uneven filling of the orbitals or slight distortion can give a site a gradient or an asymmetry that the structure's symmetry forbids. Where it makes a site's atoms differ, the largest is given. An NQR line leaves out the hyperfine field of that order, which would split it.", "The remaining notes are on the crystal's structure and ground state.", "r²SCAN puts the magnetic metals Cr, Fe and Co too low in energy beside many of their compounds, so one that has been made can seem unstable, most of all where that element is among its competing phases.", "The magnetic orders were compared without spin–orbit coupling, which is strong on Rh and Ir, and can change which is lowest.", "r²SCAN can give a metal moments that are too large, or that the real one lacks, and can choose the wrong order."], "caution": "Some of these results are doubtful; see the notes after them.", "structure": {"cell": {"a": 4.184, "b": 15.06, "c": 4.183}, "sites": [["Fe", "4c", 0, 0.0466, 0.25], ["Fe", "4c", 0, 0.25, 0.25], ["Fe", "4c", 0, 0.4532, 0.25], ["Rh", "4c", 0, 0.649, 0.25], ["Ir", "4c", 0, 0.8515, 0.25]], "relaxed_in": "r²SCAN", "starting_structure": "a calculated one from the Alexandria database"}, "values": {"sites": {"Fe1": {"Vzz_1e21_V_per_m2": 0.88, "asymmetry": 0.31}, "Fe2": {"Vzz_1e21_V_per_m2": 0.18, "asymmetry": 0.14}, "Fe3": {"Vzz_1e21_V_per_m2": 0.79, "asymmetry": 0.55}, "Rh": {"Vzz_1e21_V_per_m2": 1.38, "asymmetry": 0.01}, "Ir": {"Vzz_1e21_V_per_m2": 1.5, "asymmetry": 0.08, "Vzz_axis": "along b", "isotope": "191Ir", "quadrupole_coupling_size_MHz": 29.5, "highest_NQR_line_MHz": 14.8}}}, "ground_state": {"method": "r²SCAN", "program": "dft", "energy_above_hull_meV_per_atom": 19, "magnetic_order": "ferromagnetic"}, "notes_on_the_results": {"notes": ["At Ir, a coarser mesh of k-points changes the gradient by 5%.", "By Löwdin's projections in the DFT code, Ir's d orbitals hold 8.16 electrons, and dxy + dx²−y² − (dxz + dyz)/2 − dz² is +0.01, with z along the axis of Vzz. These counts move charge from anions to cations, so they compare only between sites with like neighbours, and to about 0.03 electron. A positive imbalance makes Vzz more positive, but uneven p orbitals, which aren't counted, often outweigh it.", "The gradient at Ir is less sure than the known error says.", "At Fe1, Fe2, Fe3 and Rh, a coarser mesh of k-points may change the gradient by up to a quarter, or by 0.04 × 10²¹ V/m² where it is small.", "The remaining notes are on the crystal's structure and ground state.", "The crystal's relaxation began in space group P2_1/m with 10 atoms in the primitive cell, and ended within 0.03 Å of the higher symmetry of space group Cmcm."]}, "run_times": {"this_property": ["r²SCAN single point with electric field gradients (10 atoms, 2,940 k-points, spin-polarised): 2.5 min on 16 vCPUs (Intel Xeon).", "r²SCAN single point with electric field gradients on a coarser k-mesh as a check (10 atoms, 1,456 k-points, spin-polarised): 2.3 min on 16 vCPUs (Intel Xeon).", "r²SCAN single point (10 atoms, 672 k-points, spin-polarised): 90 s on 16 vCPUs (Intel Xeon).", "Together these used 1.7 vCPU-hours."]}}